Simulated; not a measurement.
{"fragment": "Ru(cyclo[C(CH2CH2)CHCHCHCH])(dmpd)", "formula": "RuC14H19", "abbreviations": {"dmpd": "2,4-dimethylpentadienyl, C7H11"}, "face": "Ru(10-11)", "about": "Part of a network of reactions for the thermal atomic layer deposition of Ru on itself. The slab was cut from the crystal at rev-vdW-DF2's lattice (a = 2.711, c = 4.276 Å), and is 6.5 Å thick, with its lowest 50% of atoms held. In rev-vdW-DF2 its surface energy is 10% above that of the lowest face that was tried, (0001). In rev-vdW-DF2's tests of this slab with Cl, CO and an adatom, a finer k-mesh than the energies' moved an energy of adsorption by up to 0.02 eV (1.0%), a wider cell (where the site was the same) by 0.008 eV (0.4%), and more held layers by 0.09 eV (4.8%), where the percentages are of those energies' mean size.", "method": "Plane-wave PAW DFT. rev-vdW-DF2 made the structures and vibrations, from starts that learned potentials proposed, and r²SCAN+rVV10, optB88-vdW and RPBE are single points on those structures. optB88-vdW is close kin to rev-vdW-DF2, so their agreement shows little, and RPBE has no dispersion, so it binds large fragments too weakly. A star marks what is adsorbed. Each fragment is alone in its cell on a clean face, where a film that grows is crowded and rough. Energies are electronic, with no zero-point energy unless they say so. The slab is Ru96, with its lowest 48 atoms held, in a cell of 1.59 nm² by 25 Å, with a dipole correction. Its k-mesh is 2×2 shifted for structures and 2×2 shifted for energies, which are extrapolated from a Gaussian smearing of 0.2 eV. Each energy had a search for lower electronic states. rev-vdW-DF2's also tested for a magnet, and the other methods have spin only where it found one. Free molecules and solids were relaxed in rev-vdW-DF2 too, in cells and meshes of their own, and each method has one cutoff for them and the slab. Atoms count as bonded within 1.22 times the sum of their covalent radii plus 0.1 Å, and hollows of different stacking aren't told apart. Wavenumbers are with the slab held still, so by the reduced mass the stretch of a bond to one of its atoms is too low, by up to about half where that atom is much the lighter.", "search": "The learned potential PET-MAD relaxed 112 starts, which were made by docking it at random sites. It then tried 96 changes to the lowest. Another learned potential relaxed 144 more starts. DFT relaxed 4 of the proposed structures.", "known_errors": ["Against 9 binding energies of H, O and small molecules on Ru, Rh and Ir, derived from measurements, the mean absolute error was 0.33 eV (29% of the mean size) in rev-vdW-DF2, 0.49 (43%) in r²SCAN+rVV10, 0.33 (29%) in optB88-vdW and 0.29 (25%) in RPBE. In rev-vdW-DF2, all of them were too strong. RPBE's error is mostly that of NH₃ and two alkanes, which it binds too weakly or not at all. In rev-vdW-DF2, 7 differences between them of over 0.2 eV (0.61 on average) were 25% off, and 100% had the right sign. So rev-vdW-DF2 missed our pass mark (0.2 eV and 25%, with differences under 50% off and 85% right in sign). Trends between faces are barely tested. No measured case had a halogen, a precursor or a large ligand, or was on Mo or a compound.", "In all 26 whole reactions that were checked against tabulated enthalpies (of metal halides, carbonyls and RuO₄), all four methods put the way from the gaseous precursor to the film too far uphill, by a mean 1.6 to 1.9 eV a molecule (47% to 57% of the mean size). Their spread doesn't show this error, and how it's shared among the steps is unknown.", "A random 75 early fragments were searched again, about three times as hard and from another seed. In rev-vdW-DF2 that found a state over 0.1 eV lower (3% of a mean formation energy) in 6 of them, by at most 0.8 eV. The larger ones among them had had about 50 to 65 starts on PET-MAD, where later ones have 112."], "first_starts_that_became_something_else_on_PET-MAD": {"Ru(cyclo[C(CH2CH2)CCHCHCH])(dmpd)* + H*": 5, "Ru([CH]1[CH][CH]2[CH][C]1[CH2][CH2]2)(dmpd)*": 2, "Ru(cyclo[C(CH2CH2)CHCHCHCH])(CH3C(CH)CHC(CH2)CH3)* + H*": 2, "Ru(dmpd)* + cyclo[C(CH2CH2)CCHCHCH]* + H*": 1, "others": 5}, "formation_energy_eV": {"reaction": "Ru(solid) + 14 CH4(g) → Ru(cyclo[C(CH2CH2)CHCHCHCH])(dmpd)* + 18.5 H2(g)", "rev-vdW-DF2": 9.48, "r²SCAN+rVV10": 10.46, "optB88-vdW": 9.66, "RPBE": 15.11, "range": "5.63 eV, 50% of their mean size (0.98 eV without RPBE)", "signs": "agree"}, "in_rev-vdW-DF2": {"bonded": "Ru to 5 Ru; C to 1 Ru (×8); H to 1 Ru (×2); C to 2 Ru (×2)", "bonds_to_the_slab_Å": {"Ru1–Ru(s)": [2.31, 2.41, 2.68, 2.77, 3.02], "C2–Ru(s)": [2.41], "H4–Ru(s)": [1.88], "C8–Ru(s)": [2.17], "C9–Ru(s)": [2.24], "C11–Ru(s)": [2.29], "C13–Ru(s)": [2.13], "C15–Ru(s)": [2.4, 2.44], "C17–Ru(s)": [2.19, 2.35], "H19–Ru(s)": [2.01], "C20–Ru(s)": [2.19], "C25–Ru(s)": [2.25], "C27–Ru(s)": [2.44]}, "own_bonds_Å": {"Ru1–C2": 2.12, "C2–H4": 1.17, "C2–C5": 1.53, "C5–C8": 1.52, "C8–C9": 1.48, "C9–C11": 1.43, "C11–C13": 1.47, "C8–C15": 1.47, "C13–C15": 1.46, "C17–H19": 1.14, "C17–C20": 1.45, "C20–C21": 1.51, "C20–C25": 1.47, "C25–C27": 1.43, "Ru1–C28": 2.11, "C27–C28": 1.48, "C27–C31": 1.51}, "bader_charge_e": -0.87, "bader_charges_e": {"Ru1": 0.32, "C2": -0.25, "C5": 0.07, "C8": -0.1, "C9": -0.12, "C11": -0.13, "C13": -0.13, "C15": -0.16, "C17": -0.24, "C20": -0.07, "C21": 0.04, "C25": -0.12, "C27": -0.07, "C28": -0.19, "C31": 0.01}, "work_function_eV": {"clean": 5.2, "with_it": 4.07}, "d_band_centre_of_the_bonded_atoms_when_clean_eV": -1.37, "largest_move_of_a_slab_atom_Å": 0.19, "wavenumbers_cm-1": "70 90 96 102 109 134 144 155 174 189 215 223 248 251 263 286 291 304 320 325 350 367 370 399 445 448 454 500 548 551 570 576 612 624 710 713 731 736 740 758 800 814 840 850 863 872 925 938 954 969 974 975 988 999 1006 1023 1035 1044 1054 1100 1122 1144 1190 1211 1229 1249 1251 1265 1288 1303 1318 1337 1340 1346 1349 1390 1397 1408 1409 1428 1442 1451 1452 2171 2496 2766 2886 2904 2910 2920 2924 2935 2970 2990 2991 3018 3031 3040 3055 3066 3098 3102", "poses_and_their_eV_above_it_on_the_structures_mesh": [["Ru to 5 Ru; C to 1 Ru (×8); H to 1 Ru (×2); C to 2 Ru (×2)", 0.0], ["Ru to 5 Ru; C to 1 Ru (×9); H to 1 Ru; C to 2 Ru", 0.15], ["Ru to 4 Ru; C to 1 Ru (×6); H to 1 Ru; C to 2 Ru (×2)", 0.46], ["Ru to 4 Ru; C to 1 Ru (×6); C to 2 Ru (×3)", 0.66]], "structure_Å": "Ru1 0.00 0.00 1.41; C2 -1.74 0.64 2.45; H3 -1.92 -0.14 3.21; H4 -2.79 0.64 1.93; C5 -1.60 2.03 3.06; H6 -0.94 1.97 3.94; H7 -2.58 2.38 3.43; C8 -1.05 3.11 2.13; C9 -1.77 4.39 1.96; H10 -2.80 4.51 2.28; C11 -0.82 5.47 1.93; H12 -1.06 6.49 2.21; C13 0.54 4.90 2.05; H14 1.33 5.42 2.59; C15 0.38 3.45 2.10; H16 1.14 2.80 2.53; C17 5.29 -0.34 1.76; H18 5.99 0.39 2.19; H19 5.75 -1.39 1.76; C20 3.91 -0.28 2.21; C21 3.57 0.84 3.17; H22 4.31 1.65 3.09; H23 2.59 1.28 2.95; H24 3.55 0.47 4.21; C25 3.16 -1.55 2.19; H26 3.81 -2.44 2.18; C27 1.82 -1.82 2.58; C28 0.84 -0.85 3.14; H29 0.05 -1.35 3.71; H30 1.26 -0.02 3.71; C31 1.46 -3.27 2.83; H32 0.47 -3.52 2.38; H33 1.35 -3.46 3.91; H34 2.22 -3.95 2.42; Ru(s) 1.50 0.85 -0.28; Ru(s) -0.45 -1.47 -0.32; Ru(s) -0.54 2.41 0.14; Ru(s) -2.33 0.32 0.13; Ru(s) 2.17 -1.70 0.17; Ru(s) -1.47 4.91 -0.19; Ru(s) 1.19 4.52 0.06; Ru(s) 6.05 -1.34 -0.22; Ru(s) 4.03 0.37 0.12"}, "notes_on_the_results": {"doubts": ["It has a ring that lies on the slab, and holds its Ru by only one carbon, so it's well on the way to splitting."]}, "run_times": ["a search for a fragment's poses with the learned potential PET-MAD (130 atoms): 3,242 s on 16 vCPUs (Intel Xeon).", "relaxations with a learned potential, and not DFT (130 atoms): 56 s on one shared H100.", "rev-vdW-DF2 relaxation of a slab, 5 runs (96 to 130 atoms): 107 to 2,911 s each on 16 vCPUs (AMD EPYC, Intel Xeon).", "rev-vdW-DF2 single point on a slab, with a search for lower electronic states, 3 runs (96 to 130 atoms): 45 to 502 s each on 16 vCPUs (AMD EPYC, Intel Xeon).", "r²SCAN+rVV10 single point on a slab, with a search for lower electronic states, 2 runs (96 to 130 atoms): 346 to 422 s each on 16 vCPUs (AMD EPYC, Intel Xeon).", "optB88-vdW single point on a slab, with a search for lower electronic states, 2 runs (96 to 130 atoms): 58 to 61 s each on 16 vCPUs (AMD EPYC).", "RPBE single point on a slab, with a search for lower electronic states, 2 runs (96 to 130 atoms): 39 to 99 s each on 16 vCPUs (AMD EPYC, Intel Xeon).", "rev-vdW-DF2 force constants of an adsorbate by finite differences in the DFT code, 6 runs (130 atoms): 815 to 4,223 s each on 16 vCPUs (AMD EPYC, Intel Xeon)."]}